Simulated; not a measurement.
{"formula": "LaNi2Al10", "space_group": "Cmcm", "property": "optical response and colour of a metal", "method": {"name": "r²SCAN", "program": "dft", "known_error": "In our tests on 21 metals, its reflectance near 633 nm missed the measured one by 4 percentage points in the median, but by 19 to 28 in copper, TiN and AuAl₂, and in an earlier test by 38 in VN."}, "notes": ["The spectrum is that of independent particles, without local fields or spin–orbit coupling. The free electrons' damping isn't calculated, but taken as 0.1 eV. The transitions between bands are smeared by 0.1 eV, and their lifetimes, which would smooth peaks and dips, are left out.", "A reflectance is a flat surface's at normal incidence, and the colour is that of its mirror reflection in daylight. They and ε are means over polarisations. The film is free-standing and has that mean ε, and the sunlight is AM1.5G. The sphere is far smaller than the wavelength, and a value for a range is a mean over photon energy. The dip is the lowest clear local minimum from 390 to 750 nm, and its place is only rough.", "r²SCAN misplaces the f levels of La, so the transitions from or to them are unreliable.", "The lowest plasmon is taken as the first energy at which ε₁ rises through zero with an ε₂ under 2, or under 5 if that zero is sharp. The strongest peak of energy loss can lie far higher. Over 8 eV ε₁ often grazes zero, so the plasmon can be many eV wide, and another zero could have counted. Its energy hasn't been tested against measurement."], "values": {"unscreened_plasma_energy_of_free_electrons_eV": 4.0, "least_unscreened_plasma_energy_over_polarisations_eV": 3.49, "polarisation_of_plasmon_and_onset": "along c", "lowest_plasmon_eV": 15.44, "interband_onset_eV": null, "reflectance_percent": {"450 nm": 63, "550 nm": 66, "633 nm": 67, "650 nm": 67}, "permittivity_at_633_nm": {"ε1": -11, "ε2": 28}, "dip_in_reflectance": {"wavelength_nm": 410, "reflectance_percent": 62}, "interband_ε2": {"0.5 eV": 147, "0.75 eV": 81, "1 eV": 60, "1.25 eV": 46, "1.5 eV": 38, "2 eV": 28, "3 eV": 18, "5 eV": 6.9}, "plasmonic_quality_−ε1/ε2_at_633_nm": 0.38, "colour_CIELAB": {"L*": 85, "a*": 0, "b*": 2, "C*": 2}, "sunlight_absorbed_by_an_opaque_piece_percent": 29, "daylight_through_a_10_nm_film_percent": 15, "width_of_hyperbolic_range_eV": 0.0, "absorption_of_a_small_sphere_in_water_um2_per_um3": {"400 to 700 nm": 11, "700 to 1350 nm": 3.1}, "mean_interband_ε2_from_800_to_2500_nm": 67}, "structure": {"cell": {"a": 8.959, "b": 10.222, "c": 9.094}, "sites": [["La", "4c", 0, 0.1197, 0.25], ["Ni", "8d", 0.25, 0.25, 0], ["Al", "8e", 0.226, 0, 0], ["Al", "8f", 0, 0.1648, 0.6004], ["Al", "8f", 0, 0.3823, 0.0585], ["Al", "8g", 0.1458, 0.6216, 0.25], ["Al", "8g", 0.2357, 0.3641, 0.25]], "relaxed_in": "r²SCAN", "starting_structure": "a guess, made by putting other elements into a known structure and scaling its cell"}, "ground_state": {"method": "r²SCAN", "program": "dft", "energy_above_hull_meV_per_atom": 48, "magnetic_order": "none"}, "notes_on_the_results": {"notes": ["The free electrons' plasma energy is 4.00 eV (4.1 along a, 3.5 along b and 4.4 along c). The plasmon is given for light polarised along c, where the crystal conducts best. With the transitions between bands, the lowest plasmon lies at 15.44 eV, where that polarisation's ε₁ rises through zero and ε₂, with the free electrons' part, is 0.22.", "For light polarised along c, the ε₂ of the transitions between bands is already over 1 at 0.3 eV, the lowest energy that is looked at, so no onset is given. A clear window, in which it stays under 1 just above the plasmon, is looked for only where the plasmon lies under 5 eV.", "At 633 nm, depending on the polarisation, it reflects 64% along a, 68% along b and 68% along c, a contrast of 5 points by the unrounded values.", "The absorption of a small sphere of it in water has no strong, clear peak between 0.5 and 5 eV, but rises to 57 μm² per μm³ by 5 eV. The sphere's plasmon needs ε₁ near −3.5 and a small ε₂."]}, "run_times": {"this_property": ["r²SCAN single point with independent-particle optics (26 atoms, 150 k-points, 75-point k-mesh for the optics, 249 bands, k·p interpolation between the k-points): 84 s on 16 vCPUs (AMD EPYC)."]}}